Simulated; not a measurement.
{"formula": "BaMg5Sb4", "space_group": "P-3m1", "property": "effective masses", "method": {"name": "r²SCAN+rVV10 without spin–orbit coupling or phonons, as the bare bands' conductivity masses, averaged over each edge's carriers at 300 K", "program": "The DFT code and BoltzTraP2 26.3.1", "known_error": "In our tests against HSE06 with spin–orbit coupling, r²SCAN's mean masses were 8% off for the electrons of 12 semiconductors and 13% off for the holes of nine, which were mostly too light."}, "notes": ["A carrier's mass is the harmonic mean over directions.", "The distance to the next band is the least at one k-point, among the states within 0.1 eV of the edge.", "Spin–orbit coupling on its heavy atoms can change the masses markedly.", "The remaining notes are on the crystal's structure and ground state.", "Without spin–orbit coupling, a narrow gap in r²SCAN+rVV10 of a compound of Sb, Te, Hg or Tl can be too wide as well as too narrow.", "With spin–orbit coupling a gap in r²SCAN+rVV10 is usually too narrow, so it needn't be nearer the real one than the gap without."], "structure": {"cell": {"a": 4.663, "c": 15.387}, "sites": [["Ba", "1a", 0, 0, 0], ["Mg", "1b", 0, 0, 0.5], ["Mg", "2d", "1/3", "2/3", 0.2043], ["Mg", "2d", "1/3", "2/3", 0.6673], ["Sb", "2d", "1/3", "2/3", 0.394], ["Sb", "2d", "1/3", "2/3", 0.8554]], "relaxed_in": "r²SCAN+rVV10", "starting_structure": "a calculated one, made by putting other elements into a structure from the Materials Project or the Crystallography Open Database and relaxing it with the learned potential PET-OMat"}, "values": {"electron_mass_mₑ": 0.33, "electron_masses_by_direction_mₑ": {"in the ab plane": 0.26, "along c": 0.68}, "electron_density_of_states_mass_mₑ": 0.92, "effective_density_of_conduction_states_at_300_K_per_cm3": 2.2e+19, "conduction_bottom_at": "M", "distance_to_the_next_conduction_band_eV": 0.27, "hole_mass_mₑ": 0.33, "hole_masses_by_direction_mₑ": {"in the ab plane": 0.84, "along c": 0.15}, "hole_density_of_states_mass_mₑ": 0.43, "effective_density_of_valence_states_at_300_K_per_cm3": 7e+18, "valence_top_at": "Γ", "distance_to_the_next_valence_band_eV": 0.13}, "ground_state": {"method": "r²SCAN+rVV10", "program": "dft", "energy_above_hull_meV_per_atom": 12, "magnetic_order": "none"}, "run_times": {"this_property": ["r²SCAN+rVV10 single point with band energies (10 atoms, 98 k-points, bands at 27 k-points): 12 s on 4 vCPUs (AMD EPYC).", "r²SCAN+rVV10 single point with band energies, 5 runs (10 atoms, 98 k-points): from 8 s (bands at 149 k-points) to 15 s (bands at 320 k-points) on 16 vCPUs (AMD EPYC), summing to 63 s.", "BoltzTraP2, band interpolation and Boltzmann transport (10 atoms, 6 bands, 642 irreducible k-points): 18 s on 4 vCPUs (AMD EPYC).", "Together these used 19 vCPU-minutes."]}}